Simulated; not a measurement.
{"formula": "ScMoGa", "space_group": "Imma", "property": "orbital make-up of the electronic states", "method": {"name": "r²SCAN, with Löwdin's projections of the states", "program": "our DFT code", "known_error": "In our tests on 61 crystals, our DFT code and VASP agreed within 0.05 eV on a centre and 1 point on a share nine times in ten, but another choice of orbitals often changes a share by 10 to 60% of itself, and typically moves a centre by 0.1 eV, or by 0.3 for an early metal's d and 0.7 for a metal's p."}, "notes": ["Our DFT code projects the states on free atoms' orbitals, made orthogonal by Löwdin's method, and our own script averages over energy, so counts and shares are approximate.", "A shell's centre is the mean energy of the middle 80% of its filled states, over all its element's atoms, and its marks are the means around their 10% and 90% points. Its count includes its share of the bonds, so a formally empty shell has one too.", "Energies are from the Fermi level, and states are counted down to −17 eV. A shell may have gaps between its marks, so its centre is a mean and needn't be a level. Weight in a distant band can pull a mark far out, and the centre too.", "Densities of states are of both spins, and are converged to about 5%, except beside narrow peaks and in dips. Those at the Fermi level are averaged over about 0.1 eV, so beside a steep edge they take in its tail.", "The rest of the states lies in shells that aren't named, such as most elements' outer s, or in no orbital, as between the atoms. Most metals' empty p shells aren't projected on, so their neighbours' counts and shares take in part of that weight.", "The d shell of Sc is wide enough to take in part of the neighbours' states, so its weight in the filled states and at the Fermi level can be too high."], "structure": {"cell": {"a": 5.162, "b": 5.33, "c": 7.666}, "sites": [["Sc", "4e", 0, 0.25, 0.616], ["Mo", "4c", 0.25, 0.25, 0.25], ["Ga", "4a", 0, 0, 0]], "relaxed_in": "r²SCAN", "starting_structure": "a calculated one from the Alexandria database"}, "values": {"filled_shells": {"Sc 3d": {"electrons_per_atom": 1.7, "centre_eV": -1.69, "lower_mark_eV": -4.5, "upper_mark_eV": -0.3}, "Mo 4d": {"electrons_per_atom": 5.4, "centre_eV": -2.15, "lower_mark_eV": -4.2, "upper_mark_eV": -0.7}, "Ga 4s": {"electrons_per_atom": 1.1, "centre_eV": -7.15, "lower_mark_eV": -9.0, "upper_mark_eV": -3.4}, "Ga 4p": {"electrons_per_atom": 2.4, "centre_eV": -3.01, "lower_mark_eV": -6.4, "upper_mark_eV": -1.1}}, "states_at_the_fermi_level_per_eV_per_atom": 0.65, "mean_states_per_eV_per_atom_in_ranges_from_the_fermi_level": {"−1.5 to 0 eV": 0.77, "−0.3 to 0 eV": 0.52, "0 to 0.3 eV": 0.8, "0 to 1.5 eV": 0.81}, "shares_at_the_fermi_level_percent": {"Mo 4d": 43, "Sc 3d": 39, "Ga 4p": 8, "Ga 4s": 1, "the rest": 10}, "states_at_the_fermi_level_per_eV_per_atom_of_its_element": {"Sc 3d": 0.76, "Mo 4d": 0.85, "Ga 4s": 0.014, "Ga 4p": 0.15}}, "ground_state": {"method": "r²SCAN", "program": "our DFT code", "energy_above_hull_meV_per_atom": 74, "magnetic_order": "none"}, "notes_on_the_results": {"notes": ["Within 1.5 eV of the Fermi level the density of states, per eV and atom and averaged over about 0.1 eV, is highest (1.23) at −1.20 eV. Within 1.5 eV of the Fermi level it is lowest (0.42) at −0.30 eV."]}, "run_times": {"this_property": ["Our DFT code, r²SCAN single point with density of states (6 atoms, 9×9×9 k-mesh, 17×17×17 k-mesh for the density of states): 21 s on 16 vCPUs (AMD EPYC)."]}}